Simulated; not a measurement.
{"formula": "Na6Co(SO4)4·4H2O", "space_group": "P-1", "property": "electric field gradients and quadrupole couplings", "method": {"name": "r²SCAN+U (U = 2.3 eV on Co)", "program": "dft", "known_error": "In our tests on 74 crystals, none a known magnet or with a U, 83 quadrupole couplings lay typically 10% from the measured ones, but small ones can be far off, and in four salts with nearly degenerate d orbitals Fe's Mössbauer splittings were mostly 1.6 to 3 times too large."}, "notes": ["The gradients are for atoms at rest. Vzz is the tensor's principal value of largest size. A coupling is the size of eQVzz/h, for the isotope's tabulated quadrupole moment Q (Stone, IAEA, INDC(NDS)-0833, 2021). A site's number counts its element's sites in the structure's order.", "The gradients are those of the magnetic state, whose order, uneven filling of the orbitals or slight distortion can give a site a gradient or an asymmetry that the structure's symmetry forbids. Where it makes a site's atoms differ, the largest is given. An NQR line leaves out the hyperfine field of that order, which would split it.", "Our tests had no ²H. Where water or a CH₃, NH₃ or NH₄ group turns, a measured coupling is an average, and can be far smaller.", "The remaining notes are on the crystal's structure and ground state.", "In our tests on oxides, the gap in r²SCAN with a U missed measured ones by 0.5 eV on average, and was about as often too wide as too narrow.", "r²SCAN+U can choose the wrong magnetic order, or give one to a crystal that really has none."], "caution": "Some of these results are doubtful; see the notes after them.", "values": {"sites": {"Na1": {"Vzz_1e21_V_per_m2": -1.26, "asymmetry": 0.64, "Vzz_axis": "towards a neighbouring O", "isotope": "23Na", "quadrupole_coupling_size_MHz": 3.18, "highest_NQR_line_MHz": 1.69}, "Na2": {"Vzz_1e21_V_per_m2": -0.92, "asymmetry": 0.43, "Vzz_axis": "at 19° to its shortest bond (to O)", "isotope": "23Na", "quadrupole_coupling_size_MHz": 2.31, "highest_NQR_line_MHz": 1.19}, "Na3": {"Vzz_1e21_V_per_m2": 0.88, "asymmetry": 0.93, "Vzz_axis": "at 73° to its shortest bond (to O)", "isotope": "23Na", "quadrupole_coupling_size_MHz": 2.22, "highest_NQR_line_MHz": 1.26}, "Co": {"Vzz_1e21_V_per_m2": 10.6, "asymmetry": 0.83, "isotope": "59Co", "quadrupole_coupling_size_MHz": 108, "highest_NQR_line_MHz": 21.3}, "H1": {"Vzz_1e21_V_per_m2": 3.48, "asymmetry": 0.1, "isotope": "2H", "quadrupole_coupling_size_MHz": 0.241, "highest_NQR_line_MHz": 0.187}, "H2": {"Vzz_1e21_V_per_m2": 2.92, "asymmetry": 0.11, "isotope": "2H", "quadrupole_coupling_size_MHz": 0.201, "highest_NQR_line_MHz": 0.157}, "H3": {"Vzz_1e21_V_per_m2": 3.17, "asymmetry": 0.11, "isotope": "2H", "quadrupole_coupling_size_MHz": 0.219, "highest_NQR_line_MHz": 0.17}, "H4": {"Vzz_1e21_V_per_m2": 3.3, "asymmetry": 0.1, "isotope": "2H", "quadrupole_coupling_size_MHz": 0.228, "highest_NQR_line_MHz": 0.177}, "S1": {"Vzz_1e21_V_per_m2": 0.85, "asymmetry": 0.58, "isotope": "33S", "quadrupole_coupling_size_MHz": 1.43, "highest_NQR_line_MHz": 0.752}, "S2": {"Vzz_1e21_V_per_m2": 1.38, "asymmetry": 0.74, "isotope": "33S", "quadrupole_coupling_size_MHz": 2.32, "highest_NQR_line_MHz": 1.26}, "O1": {"Vzz_1e21_V_per_m2": 14.0, "asymmetry": 0.12, "isotope": "17O", "quadrupole_coupling_size_MHz": 8.67, "highest_NQR_line_MHz": 2.59}, "O2": {"Vzz_1e21_V_per_m2": 13.5, "asymmetry": 0.07, "isotope": "17O", "quadrupole_coupling_size_MHz": 8.33, "highest_NQR_line_MHz": 2.5}, "O3": {"Vzz_1e21_V_per_m2": 13.6, "asymmetry": 0.09, "isotope": "17O", "quadrupole_coupling_size_MHz": 8.42, "highest_NQR_line_MHz": 2.52}, "O4": {"Vzz_1e21_V_per_m2": 13.8, "asymmetry": 0.17, "isotope": "17O", "quadrupole_coupling_size_MHz": 8.52, "highest_NQR_line_MHz": 2.54}, "O5": {"Vzz_1e21_V_per_m2": -12.1, "asymmetry": 0.78, "isotope": "17O", "quadrupole_coupling_size_MHz": 7.51, "highest_NQR_line_MHz": 2.06}, "O6": {"Vzz_1e21_V_per_m2": -11.1, "asymmetry": 0.92, "isotope": "17O", "quadrupole_coupling_size_MHz": 6.84, "highest_NQR_line_MHz": 1.84}, "O7": {"Vzz_1e21_V_per_m2": 13.7, "asymmetry": 0.06, "isotope": "17O", "quadrupole_coupling_size_MHz": 8.51, "highest_NQR_line_MHz": 2.55}, "O8": {"Vzz_1e21_V_per_m2": 13.1, "asymmetry": 0.03, "isotope": "17O", "quadrupole_coupling_size_MHz": 8.12, "highest_NQR_line_MHz": 2.44}, "O9": {"Vzz_1e21_V_per_m2": 13.3, "asymmetry": 0.12, "isotope": "17O", "quadrupole_coupling_size_MHz": 8.23, "highest_NQR_line_MHz": 2.46}, "O10": {"Vzz_1e21_V_per_m2": 13.5, "asymmetry": 0.21, "isotope": "17O", "quadrupole_coupling_size_MHz": 8.33, "highest_NQR_line_MHz": 2.48}}}, "structure": {"cell": {"a": 5.891, "b": 6.765, "c": 11.349, "alpha": 107.06, "beta": 95.61, "gamma": 102.82}, "sites": [["Na", "2i", 0.0543, 0.7302, 0.6392], ["Na", "2i", 0.4087, 0.2384, 0.5361], ["Na", "2i", 0.4215, 0.8063, 0.1822], ["Co", "1a", 0, 0, 0], ["H", "2i", 0.111, 0.6299, 0.9132], ["H", "2i", 0.1656, 0.2711, 0.8874], ["H", "2i", 0.31, 0.8116, 0.91], ["H", "2i", 0.3308, 0.3304, 0.0198], ["S", "2i", 0.0264, 0.7701, 0.337], ["S", "2i", 0.3945, 0.2991, 0.2404], ["O", "2i", 0.0066, 0.6428, 0.2024], ["O", "2i", 0.045, 0.3726, 0.5885], ["O", "2i", 0.1319, 0.0863, 0.653], ["O", "2i", 0.1556, 0.1475, 0.1831], ["O", "2i", 0.207, 0.7715, 0.9674], ["O", "2i", 0.2556, 0.2131, 0.9418], ["O", "2i", 0.2782, 0.8934, 0.3832], ["O", "2i", 0.391, 0.3953, 0.374], ["O", "2i", 0.426, 0.8257, 0.7774], ["O", "2i", 0.4443, 0.4642, 0.1788]], "relaxed_in": "r²SCAN+U (U = 2.3 eV on Co)", "starting_structure": "a calculated one from the Open Quantum Materials Database"}, "ground_state": {"method": "r²SCAN+U", "program": "dft", "energy_above_hull_meV_per_atom": 0, "magnetic_order": "ferromagnetic", "kind_of_order_is_decided_in_this_method": false}, "notes_on_the_results": {"notes": ["Where the asymmetry is near 1, Vzz's sign and axis say little.", "The remaining notes are on the crystal's structure and ground state.", "The magnetic order is undecided, since the lowest states are too close to rank with confidence.", "The electrons with a U may settle in several states, and this is the lowest that a search found in this cell."]}, "run_times": {"this_property": ["r²SCAN+U single point with electric field gradients (39 atoms, 120 k-points, spin-polarised): 1.8 min on 16 vCPUs (Intel Xeon)."]}}